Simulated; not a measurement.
{"formula": "ZrIn2Al", "space_group": "I-4m2", "property": "orbital make-up of the electronic states", "method": {"name": "r²SCAN, with Löwdin's projections of the states", "program": "our DFT code", "known_error": "In our tests on 61 crystals, our DFT code and VASP agreed within 0.05 eV on a centre and 1 point on a share nine times in ten, but another choice of orbitals often changes a share by 10 to 60% of itself, and typically moves a centre by 0.1 eV, or by 0.3 for an early metal's d and 0.7 for a metal's p."}, "notes": ["Our DFT code projects the states on free atoms' orbitals, made orthogonal by Löwdin's method, and our own script averages over energy, so counts and shares are approximate.", "A shell's centre is the mean energy of the middle 80% of its filled states, over all its element's atoms, and its marks are the means around their 10% and 90% points. Its count includes its share of the bonds, so a formally empty shell has one too.", "Energies are from the Fermi level, and states are counted down to −17 eV. A shell may have gaps between its marks, so its centre is a mean and needn't be a level. Weight in a distant band can pull a mark far out, and the centre too.", "Densities of states are of both spins, and are converged to about 5%, except beside narrow peaks and in dips. Those at the Fermi level are averaged over about 0.1 eV, so beside a steep edge they take in its tail.", "The rest of the states lies in shells that aren't named, such as most elements' outer s, or in no orbital, as between the atoms. Most metals' empty p shells aren't projected on, so their neighbours' counts and shares take in part of that weight.", "These states are calculated without spin–orbit coupling, which would split In 5p."], "structure": {"cell": {"a": 4.167, "c": 9.578}, "sites": [["Zr", "2a", 0, 0, 0], ["In", "2b", 0, 0, 0.5], ["In", "2c", 0, 0.5, 0.25], ["Al", "2d", 0, 0.5, 0.75]], "relaxed_in": "r²SCAN", "starting_structure": "a calculated one from the Alexandria database"}, "values": {"filled_shells": {"Zr 4d": {"electrons_per_atom": 3.3, "centre_eV": -1.67, "lower_mark_eV": -5.1, "upper_mark_eV": -0.3}, "In 5s": {"electrons_per_atom": 1.1, "centre_eV": -5.55, "lower_mark_eV": -8.7, "upper_mark_eV": -1.9}, "In 5p": {"electrons_per_atom": 2.0, "centre_eV": -3.24, "lower_mark_eV": -7.4, "upper_mark_eV": -0.8}, "Al 3p": {"electrons_per_atom": 2.1, "centre_eV": -3.06, "lower_mark_eV": -7.6, "upper_mark_eV": -0.7}}, "states_at_the_fermi_level_per_eV_per_atom": 0.33, "mean_states_per_eV_per_atom_in_ranges_from_the_fermi_level": {"−1.5 to 0 eV": 0.66, "−0.3 to 0 eV": 0.39, "0 to 0.3 eV": 0.3, "0 to 1.5 eV": 0.28}, "shares_at_the_fermi_level_percent": {"Zr 4d": 62, "In 5p": 19, "Al 3p": 12, "In 5s": 3, "the rest": 4}, "states_at_the_fermi_level_per_eV_per_atom_of_its_element": {"Zr 4d": 0.81, "In 5s": 0.02, "In 5p": 0.13, "Al 3p": 0.16}}, "ground_state": {"method": "r²SCAN", "program": "our DFT code", "energy_above_hull_meV_per_atom": 74, "magnetic_order": "none"}, "notes_on_the_results": {"notes": ["Within 1.5 eV of the Fermi level the density of states, per eV and atom and averaged over about 0.1 eV, is highest (0.86) at −1.15 eV. It stays above half of that from −2.18 to −0.23 eV, which reaches beyond those 1.5 eV. Within 1.5 eV of the Fermi level it is lowest (0.17) at +1.00 eV."]}, "run_times": {"this_property": ["Our DFT code, r²SCAN single point with density of states (4 atoms, 9×9×9 k-mesh, 17×17×17 k-mesh for the density of states): 88 s on 4 vCPUs (Intel Xeon)."]}}